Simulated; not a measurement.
{"formula": "MgGeO3", "space_group": "R-3", "property": "point defect", "of": {"defect": "Fe on Mg's site"}, "method": {"name": "r²SCAN supercell at one k-point, searched from several starting structures in PBEsol, relaxed in VASP, given its energies by single points in our DFT code, corrected for its size, and set against HSE06's band edges", "program": "VASP 6.6.1 for the supercells' structures, with our DFT code for their energies, our DFT code for the band edges and the permittivity, and pydefect 0.10.1 for the correction", "known_error": "Twenty-nine levels of Ti to Cu, nearly all in tetrahedral semiconductors, were 0.2 eV from measured ones on average, but both in gaps of over 3.5 eV were 0.8 too high; formation energies were 0.5 eV off for Schottky and Frenkel pairs, nearly all in halides, and a like calculation of neutral oxygen vacancies was 0.8 eV off. All those tests but the oxygen vacancies' had VASP's energies for the supercells, and not our DFT code's. The cells weren't relaxed again in our DFT code, which would usually change the energies only slightly. A capture's relaxation and emission peak are more sensitive to that."}, "notes": ["Where Fe has a partly filled d or f shell, its levels are less sure, since r²SCAN misplaces such a shell.", "The remaining notes are on the crystal's structure and ground state.", "The measured crystal that matches it was made under high pressure, and may be only metastable at normal pressure.", "A real form can lie above another if it is made at high pressure or temperature. DFT can also misrank two forms, as r²SCAN puts rutile above anatase, and hcp Co above bcc.", "The gap in r²SCAN is typically 20 to 30% too narrow, by our tests."], "caution": "Some of these results are doubtful; see the notes after them.", "structure": {"cell": {"a": 4.943, "c": 13.749}, "sites": [["Mg", "6c", 0, 0, 0.1415], ["Ge", "6c", 0, 0, 0.3463], ["O", "18f", 0.0175, 0.3759, 0.9227]], "relaxed_in": "r²SCAN", "starting_structure": "a measured one from the Crystallography Open Database"}, "values": {"host_band_gap_eV": 5.94, "stable_charges": [3, 2, 1, 0], "transition_levels": [{"charges": "+3/+2", "above_valence_band_eV": 0.9, "below_conduction_band_eV": 5.03}, {"charges": "+2/+1", "above_valence_band_eV": 1.03, "below_conduction_band_eV": 4.9}, {"charges": "+1/0", "above_valence_band_eV": 3.56, "below_conduction_band_eV": 2.37}], "formation_energy_with_fermi_level_at_valence_band_top_eV": {"+3": -5.03, "+2": -4.13, "+1": -3.1, "0": 0.47, "-1": 6.68}, "formation_energy_with_fermi_level_in_mid_gap_eV": -0.13, "growth_for_these_energies": {"favours_the_defect": "most", "chemical_potentials_from_elements_at_0_K_eV": {"Fe": -0.19, "Mg": -3.53}, "in_equilibrium_with": ["elemental Ge", "solid GeO₂ from the Materials Project", "solid Mg₂GeO₄ from the Materials Project", "solid Fe₃O₄ from the Materials Project"]}, "unpaired_electrons": {"+3": 3, "+2": 4, "+1": 5, "0": 4}, "capture_of_a_carrier": {"charge_before": 0, "captures": "hole", "zero_phonon_line_eV": 3.56, "relaxation_energy_eV": 0.88, "mean_phonon_energy_meV": 78, "huang_rhys_factor": 11.2, "classical_barrier_to_nonradiative_capture_eV": 2.06, "emission_peak_if_radiative_eV": 2.69, "emission_width_at_300_K_eV": 0.65}}, "ground_state": {"method": "r²SCAN", "program": "our DFT code", "energy_above_hull_meV_per_atom": 9, "magnetic_order": "none"}, "notes_on_the_results": {"notes": ["Charges from +4 to −4 were calculated, in a supercell of 80 atoms whose images lie 9.9 Å apart. There, at one mean-value k-point, away from Γ, VASP relaxed 48 defect structures with PBEsol, and then, with r²SCAN, the best at each charge that the defect held. A relaxation stops, often at its first step in the second functional, once it is predicted to gain under 4 meV more in the first or 8 meV in the second, and that gain is counted. One that runs out of steps may have up to 50 meV left. The size correction (after Kumagai and Oba) uses a static permittivity of 10.2.", "Aligned by the mean electrostatic potential, HSE06's valence-band top lies 0.83 eV below r²SCAN's, and its conduction-band bottom 0.27 eV above r²SCAN's, whose gap is 4.84 eV with the supercell's settings. Unless it is said below, a deep level stays put while those edges move, so its depth changes by that edge's shift.", "The formation energies and levels are from single points in our DFT code with r²SCAN, at the same k-point, on the structures that VASP relaxed: the perfect cell's and the defect's at charges of +4, +3, +2, +1, 0, −1, −2, −3 and −4. The elements' energies are our DFT code's too, as the chemical potentials are. The structures, the spins, the orbitals that decide which states count and the relaxation that follows a capture are VASP's. So are r²SCAN's own gap and band edges above, and the energy by which the perfect crystal traps a carrier, which therefore compares only roughly with the energies here.", "No negative state was found to be stable in the gap (though the crossing (0/−1) lies only 0.28 eV inside the conduction band).", "At a charge of 0, with four unpaired electrons and 93% of the atoms' spin on one Fe, it has 6 O at 2.02 to 2.22 Å, where Mg had 6 O at 2.02 to 2.18 Å. At a charge of +1, with five unpaired electrons and 85% of the atoms' spin on one Fe, it has 6 O at 1.95 to 2.16 Å, where Mg had 6 O at 2.02 to 2.18 Å. At a charge of +2, with four unpaired electrons and 86% of the atoms' spin on one Fe, it has 6 O at 1.84 to 2.17 Å, where Mg had 6 O at 2.02 to 2.18 Å. At a charge of +3, with three unpaired electrons and 81% of the atoms' spin on one Fe, it has 6 O at 1.82 to 2.00 Å, where Mg had 6 O at 2.02 to 2.18 Å.", "At a charge of 0 the defect can capture a hole from the valence-band top, which frees 3.56 eV. The atoms then move, by 1.0 amu^½ Å in mass-weighted distance, and give 0.88 eV to phonons, so the emission peaks at 2.69 eV. Of that relaxation, 0.40 eV is the correction for the cell's size, mostly for the ions' polarisation beyond it. The motion and its forces are only those within the cell. By the forces that set off that motion, the phonons' mean energy is 78 meV, and so the Huang–Rhys factor is 11. That makes the band 0.62 eV wide at half its height in the cold, and 0.65 eV at 300 K. The two states' parabolas cross 2.1 eV up, which is the classical barrier to capture without light. Any error in HSE06's gap passes into these energies. Stiff modes rule the phonons' mean energy, so the Huang–Rhys factor is a lower bound. This isn't the light of a transition within Fe's own d or f shells, which wasn't calculated. The hole is taken from its band's edge, though by this method it first traps itself in this crystal, by 0.81 eV, which would lower the zero-phonon line by as much. In our tests in GaN, this method's emission peaks were 0.15 to 0.9 eV too low.", "O₂ is taken as no richer than at 1000 K and 1 bar, and all else is at 0 K. With the Fermi level less than 3.10 eV above the valence-band top its energy is below zero, so it would form until it had pushed the Fermi level back.", "The size correction reaches 1.5 eV, so the energy at a charge of +3 is less sure. By this method, the last hole at a charge of +3 and +2 is bound hardly more deeply, if at all, than one that traps itself in the perfect crystal, which gains 0.81 eV with its self-interaction avoided. So it may belong or pass to the host, and those charges may not be stable. The charge +2 is stable by only 0.07 eV, which is within this method's error, so it may not be stable at all. An electron that might trap itself beside it wasn't sought. Only the nearest neighbours are listed, so longer bonds may be left out. HSE06 often makes so wide a gap too narrow, by a few tenths of an eV or, in the widest, by over 2 eV, so levels may lie further from one edge or both than is given, and one just inside the true gap may be missed. The edges' error also passes into the formation energies of charged states, and of those with a shallow or localised carrier.", "At one or more charges, the potentials at the distant atoms, on which the correction for the supercell's size is aligned, disagree among themselves. So that correction is unusually uncertain there, and the values that it's likeliest to spoil aren't given.", "The remaining notes are on the crystal's structure and ground state.", "The crystal lies 9 meV per atom above another structure of this formula, a measured one (COD 9000963) in space group C2/c."]}, "run_times": {"this_property": ["Our DFT code, r²SCAN single point, 11 runs: from 6 s (10 atoms, 100 k-points) to 86 s (80 atoms, 1 k-point, spin-polarised) on 4 vCPUs, summing to 7.8 min.", "Our DFT code, HSE06 single point with band energies (10 atoms, 4×4×4 k-mesh, bands at 2 k-points): 13 s on 16 vCPUs (AMD EPYC).", "Our DFT code, r²SCAN single point with band energies (10 atoms, 6×6×6 k-mesh, bands at 4 k-points): 7 s on 4 vCPUs (AMD EPYC).", "Our DFT code, r²SCAN DFPT Γ-point phonons, permittivity and Born charges with their ground state (10 atoms, 100 k-points, further k-points of its own for the field's response): 8 s on 16 vCPUs (AMD EPYC).", "pydefect, finite-size charge corrections, 57 runs: 2 to 4 s each on 4 vCPUs, summing to 2.3 min.", "Its runs, timed or not, include those on the perfect crystal, and any on an element, but not those behind its hull of competing phases."]}}